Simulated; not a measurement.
{"formula": "PbGaIBr4", "space_group": "C2/m", "property": "orbital make-up of the electronic states", "method": {"name": "r²SCAN+rVV10, with Löwdin's projections of the states", "program": "our DFT code", "known_error": "In our tests on 61 crystals, our DFT code and VASP agreed within 0.05 eV on a centre and 1 point on a share nine times in ten, but another choice of orbitals often changes a share by 10 to 60% of itself, and typically moves a centre by 0.1 eV, or by 0.3 for an early metal's d and 0.7 for a metal's p."}, "notes": ["Our DFT code projects the states on free atoms' orbitals, made orthogonal by Löwdin's method, and our own script averages over energy, so counts and shares are approximate.", "A shell's centre is the mean energy of the middle 80% of its filled states, over all its element's atoms, and its marks are the means around their 10% and 90% points. Its count includes its share of the bonds, so a formally empty shell has one too.", "Energies are from the valence-band top, and states are counted down to −17 eV. A shell may have gaps between its marks, so its centre is a mean and needn't be a level. Weight in a distant band can pull a mark far out, and the centre too.", "The shares of the highest filled and the lowest empty state are means over any states that are degenerate with them. Those within 0.3 eV can differ, since a flatter band nearby can outweigh that state.", "The rest of the states lies in shells that aren't named, such as most elements' outer s, or in no orbital, as between the atoms.", "These states are calculated without spin–orbit coupling, which would split Br 4p, I 5p and Pb 6p.", "The remaining notes are on the crystal's structure and ground state.", "Without spin–orbit coupling, the gap in r²SCAN+rVV10 of a halide of Tl or Pb is typically about 10% too narrow.", "With spin–orbit coupling a gap in r²SCAN+rVV10 is usually too narrow, so it needn't be nearer the real one than the gap without."], "structure": {"cell": {"a": 13.024, "b": 9.305, "c": 9.374, "beta": 105.69}, "sites": [["Pb", "4i", 0.1737, 0, 0.0449], ["Ga", "4i", 0.362, 0, 0.7288], ["I", "4i", 0.0088, 0, 0.2289], ["Br", "4i", 0.3082, 0, 0.4763], ["Br", "4i", 0.456, 0, 0.1751], ["Br", "8j", 0.2257, 0.3071, 0.1798]], "relaxed_in": "r²SCAN+rVV10", "starting_structure": "a calculated one from the Alexandria database"}, "values": {"filled_shells": {"Pb 6s": {"electrons_per_atom": 2.0, "centre_eV": -6.64, "lower_mark_eV": -8.2, "upper_mark_eV": -1.5}, "Pb 6p": {"electrons_per_atom": 1.5, "centre_eV": null, "lower_mark_eV": null, "upper_mark_eV": -0.5}, "Ga 4s": {"electrons_per_atom": 0.9, "centre_eV": -7.32, "lower_mark_eV": -14.6, "upper_mark_eV": -5.2}, "Ga 4p": {"electrons_per_atom": 1.6, "centre_eV": null, "lower_mark_eV": null, "upper_mark_eV": -1.9}, "I 5p": {"electrons_per_atom": 5.2, "centre_eV": -0.74, "lower_mark_eV": -2.6, "upper_mark_eV": -0.2}, "Br 4p": {"electrons_per_atom": 5.3, "centre_eV": -1.61, "lower_mark_eV": -3.8, "upper_mark_eV": -0.4}}, "shares_within_0.3_eV_of_the_valence_band_top_percent": {"I 5p": 48, "Br 4p": 45, "Pb 6s": 3, "Pb 6p": 3, "the rest": 1}, "shares_within_0.3_eV_of_the_conduction_band_bottom_percent": {"Pb 6p": 38, "Ga 4s": 23, "Br 4p": 19, "I 5p": 7, "Ga 4p": 2, "Pb 6s": 1, "the rest": 10}, "shares_of_the_highest_filled_state_percent": {"Br 4p": 58, "I 5p": 30, "Pb 6s": 6, "Pb 6p": 5, "the rest": 1}, "shares_of_the_lowest_empty_state_percent": {"Pb 6p": 38, "Ga 4s": 23, "Br 4p": 15, "I 5p": 12, "Pb 6s": 2, "Ga 4p": 1, "the rest": 10}}, "ground_state": {"method": "r²SCAN+rVV10", "program": "our DFT code", "energy_above_hull_meV_per_atom": 70, "magnetic_order": "none"}, "notes_on_the_results": {"notes": ["Part of Pb 6p lies far down, among the s bands, which pull its lower mark down to −11.8 eV, and can pull its centre too, which comes out at −3.03 eV, so neither is given as a value.", "Part of Ga 4p lies far down, among the s bands, which pull its lower mark down to −14.4 eV, and can pull its centre too, which comes out at −6.23 eV, so neither is given as a value."]}, "run_times": {"this_property": ["Our DFT code, r²SCAN+rVV10 single point with density of states (14 atoms, 48 k-points, 384-point k-mesh for the density of states): 76 s on 16 vCPUs (Intel Xeon)."]}}